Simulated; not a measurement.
{"formula": "K2MoO3S", "space_group": "C2/m", "property": "surface energy and band edges", "of": {"face": "(1 0 0)", "termination": "K, with O at 0.53 Å beneath it as cut"}, "method": {"name": "r²SCAN on a slab, with HSE06 for the band edges that are marked so", "program": "dft", "known_error": "In our tests on ten faces, ionisation energies were on average 0.4 eV off in HSE06 and 0.8 in r²SCAN, and up to 1.1 and 1.7 too low (MgO), and seven faces' affinities 0.3 and 0.4 eV off on average, and up to 0.9 and 1.2; the surface energy is untested."}, "notes": ["The cut parts a slightly buckled plane of atoms, and a face that ends in the whole plane can have very different values.", "The cut breaks 21.4 K–O (2.79 to 3.22 Å) and 4.3 K–S (3.10 Å) bonds per nm², for the two new faces together.", "The slab is bare and stoichiometric. A learned potential (PET-OMat) chose its cut and starting positions, from which r²SCAN relaxed it, with its middle held. A reconstruction may have been missed.", "The remaining notes are on the crystal's structure and ground state.", "In a wide-gap oxide of Ti, V, Nb, Ta, Mo or W, the gap in r²SCAN is typically 0 to 15% below the measured edge of absorption, by our tests."], "values": {"surface_energy_J_per_m2": 0.36, "ionisation_energy_eV": 4.24, "electron_affinity_eV": 0.99, "ionisation_energy_hse06_eV": 4.71, "electron_affinity_hse06_eV": 0.68, "gap_at_face_eV": 3.25, "tensile_surface_stress_averaged_over_directions_N_per_m": -0.1, "outer_atoms_move_out_from_slab_middle_A": {"K": -0.22}}, "structure": {"cell": {"a": 12.953, "b": 6.144, "c": 7.611, "beta": 109.24}, "sites": [["K", "4i", 0.0077, 0, 0.2952], ["K", "4i", 0.3265, 0, 0.7645], ["Mo", "4i", 0.3503, 0, 0.2908], ["O", "4i", 0.4493, 0, 0.1802], ["O", "8j", 0.1343, 0.2659, 0.5699], ["S", "4i", 0.1811, 0, 0.0824]], "relaxed_in": "r²SCAN", "starting_structure": "a calculated one from the Materials Project", "slab": {"atoms": 42, "thickness_A": 18.3, "surface_cell": {"a": 6.14, "b": 7.61, "gamma": 90.0}}}, "ground_state": {"method": "r²SCAN", "program": "dft", "energy_above_hull_meV_per_atom": 0, "magnetic_order": "none"}, "notes_on_the_results": {"notes": ["Another cut of this face gives 0.27 J/m²."]}, "run_times": {"this_property": ["The learned potential PET-OMat, first guess at the structure, which DFT may not use (14 atoms): 11 s on 4 vCPUs (AMD EPYC).", "The learned potential PET-OMat, screening and relaxations of candidate slabs, 3 runs (at most 128 atoms): from 2.1 min (1 face) to 9.7 min (16 faces) on 16 vCPUs (AMD EPYC), summing to 15 min.", "r²SCAN relaxation in a fixed cell, 8 runs (9 k-points, cell with vacuum): from 13 s (28 atoms, 6 steps) to 31 s (42 atoms, 5 steps) on 16 vCPUs (AMD EPYC), summing to 2.8 min.", "r²SCAN single point, 6 runs (cell with vacuum): from 10 s (28 atoms, 16 k-points) to 21 s (42 atoms, 12 k-points) on 16 vCPUs (AMD EPYC), summing to 1.8 min.", "r²SCAN single point, 9 runs: from 11 s (14 atoms, 48 k-points) to 35 s (28 atoms, 12 k-points, cell with vacuum) on 4 vCPUs (AMD EPYC), summing to 3.2 min.", "r²SCAN single point with band energies, 4 runs (42 atoms, cell with vacuum): from 29 s to 48 s (both of those: 16 k-points, bands at 13 k-points) on 16 vCPUs, summing to 2.6 min.", "r²SCAN single point with band energies, 2 runs (14 atoms, bands at 1 k-point): 8 s (3×3×3 k-mesh) and 9 s (30 k-points) on 4 vCPUs (AMD EPYC).", "HSE06 single point with band energies (14 atoms, 3×3×3 k-mesh, bands at 2 k-points): 15 s on 16 vCPUs (AMD EPYC).", "HSE06 single point, 4 runs (28 atoms, 4 k-points, cell with vacuum): 18 to 27 s each on 16 vCPUs (AMD EPYC), summing to 92 s.", "Together these used 6.5 vCPU-hours.", "These runs were for 4 cuts of its faces together."]}}